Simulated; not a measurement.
{"formula": "Tl2SrCr2O8", "space_group": "R-3m", "property": "lattice thermal conductivity", "of": {"temperature_K": 300}, "method": {"name": "harmonic phonons by finite displacements in r²SCAN", "program": "Our DFT code for the forces and phonopy 4.13 for the interpolation, with our own scripts for the force constants and sums", "known_error": "In our tests of r²SCAN, 11 of 136 crystals with a measured structure had an imaginary mode, and in 7 crystals whose lowest mode was at 20i to 73i cm⁻¹, VASP's lay within 9 cm⁻¹ of it."}, "notes": ["Wavevectors q are in the reciprocal axes of the conventional cell.", "The vibrations are calculated without spin–orbit coupling, which can shift them with such heavy atoms.", "The remaining notes are on the crystal's structure and ground state.", "In a chromate or an alkali metal's vanadate, the gap in r²SCAN can be too wide, as four were by 15 to 23% in our tests."], "caution": "Some of these results are doubtful; see the notes after them.", "structure": {"cell": {"a": 5.695, "c": 21.913}, "sites": [["Tl", "6c", 0, 0, 0.2009], ["Sr", "3a", 0, 0, 0], ["Cr", "6c", 0, 0, 0.3966], ["O", "6c", 0, 0, 0.3222], ["O", "18h", 0.1576, 0.8424, 0.5787]], "relaxed_in": "r²SCAN", "starting_structure": "a calculated one from the Materials Cloud three-dimensional crystals database, as copied in the data set Massive Atomic Diversity"}, "values": {"conductivity_W_per_m_K": null}, "ground_state": {"method": "r²SCAN", "program": "our DFT code", "energy_above_hull_meV_per_atom": 2, "magnetic_order": "none"}, "notes_on_the_results": {"notes": ["No conductivity was calculated, since the Boltzmann equation needs every phonon to be real.", "There are imaginary modes at 4 of the 4 wavevectors that were calculated. The lowest calculated mode is 64i cm⁻¹ at q = (0, 0, 3/2). It has 56% of its kinetic energy on O and 42% on Sr, and moves the atoms mostly perpendicular to c. O moves furthest. So the crystal would distort at 0 K, unless zero-point motion prevents it. Heat can make such a structure stable, which harmonic phonons can't show."]}, "run_times": {"this_property": ["Our DFT code, r²SCAN single point (13 atoms, 128 k-points): 8 s on 4 vCPUs (AMD EPYC).", "Our DFT code, r²SCAN single point, 44 runs: from 9 s to 34 s (both of those: 13 atoms, 128 k-points) on 16 vCPUs, summing to 14 min.", "Our DFT code, r²SCAN DFPT permittivity and Born charges with their ground state (13 atoms, 108 k-points, further k-points of its own for the field's response): 14 s on 16 vCPUs (AMD EPYC).", "phonopy, phonon spectrum and thermal properties from given force constants (13 atoms): 4 s on 4 vCPUs (AMD EPYC).", "phonopy, phonon density of states from given force constants (13 atoms): 3 s on 4 vCPUs (AMD EPYC).", "Together these used 3.9 vCPU-hours."]}}